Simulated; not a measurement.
{"formula": "Na3MnNp2Te6", "space_group": "C2/m", "property": "Mössbauer parameters", "of": {"nucleus": "237Np"}, "method": {"name": "r²SCAN+rVV10", "program": "dft", "known_error": "In our tests its isomer shifts missed 6 measured ones by 6 mm/s on average, of a range of 92."}, "notes": ["The parameters are for atoms at rest. They are calculated with harder PAW data than usual. Velocities are for the γ ray of 59.54 keV. The coupling is eQVzz, for the ground level's tabulated quadrupole moment Q of +3886 mb (Stone, IAEA, INDC(NDS)-0833, 2021).", "The isomer shift is against NpAl₂, from the density at the nucleus by a straight line that is fitted to the measured shifts of 6 sites. So few sites, of which only one is in a metal, make the known error itself unsure. The one of Np(VI) was missed by 16 mm/s when it was left out of the fit. We haven't compared this nucleus's calculated couplings with measured ones.", "Spin–orbit coupling is left out, which can move the gradients at and beside Np and Te. In our tests it moved some heavy elements' by next to nothing, and Bi's in Bi₂Se₃ by over half.", "The gradients are those of the magnetic state, whose order, uneven filling of the orbitals or slight distortion can give a site a gradient or an asymmetry that the structure's symmetry forbids.", "The remaining notes are on the crystal's structure and ground state.", "A partly filled 5f shell has several states in r²SCAN, and a calculation can end in one that is up to 0.1 eV per atom above the lowest, with another gap and another ranking of the magnetic orders. In our tests, r²SCAN's volumes for metals with moments on uranium, plutonium or americium ran from 6% too small to 15% too large.", "The ground state's moments on neptunium are the spins alone, without the orbital moments that spin–orbit coupling brings. The real moments on neptunium, and their order, may be quite different, and in many such metals they vanish.", "r²SCAN+rVV10 can give a metal moments that are too large, or that the real one lacks, and can choose the wrong order."], "caution": "The crystal's structure or ground state is in some doubt; see the notes after the results.", "structure": {"cell": {"a": 7.588, "b": 13.172, "c": 7.811, "beta": 108.98}, "sites": [["Na", "2a", 0, 0, 0], ["Na", "4g", 0, 0.3287, 0], ["Mn", "2d", 0, 0.5, 0.5], ["Np", "4h", 0, 0.166, 0.5], ["Te", "4i", 0.2589, 0, 0.7322], ["Te", "8j", 0.2366, 0.3401, 0.7316]], "relaxed_in": "r²SCAN+rVV10", "starting_structure": "a calculated one from the Alexandria database"}, "values": {"sites": {"Np": {"isomer_shift_mm_per_s": 15, "quadrupole_coupling_mm_per_s": null}}}, "ground_state": {"method": "r²SCAN+rVV10", "program": "dft", "energy_above_hull_meV_per_atom": 28, "magnetic_order": "ferromagnetic", "kind_of_order_is_decided_in_this_method": false}, "notes_on_the_results": {"notes": ["At Np the calculation gives a quadrupole coupling eQVzz of +15.40 mm/s, from Vzz = +7.87 at 56° to its shortest bond (to Te) and η = 0.04, with Vzz in 10²¹ V/m².", "No quadrupole coupling is given as a value, since the f shell may be partly filled, and this calculation can't be relied on for which of its orbitals are filled.", "No hyperfine field is given, since at Np it usually comes mostly from the 5f electrons' orbital moment, which needs spin–orbit coupling.", "The remaining notes are on the crystal's structure and ground state.", "The magnetic order is undecided, since the lowest states are too close to rank with confidence.", "The ground state's Fermi level lies about 0.5 eV below a gap of about 0.7 eV, with 1 hole between them for every 12 atoms. DFT can miss strong correlation in the 5f bands of neptunium, so the real states at the Fermi level may be quite different."]}, "run_times": {"this_property": ["r²SCAN+rVV10 single point with electric field gradients, 2 runs (12 atoms, spin-polarised, 800 eV cutoff): 1.7 min (294 k-points) and 9.4 min (525 k-points) on 16 vCPUs."]}}